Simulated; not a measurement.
{"material": "amorphous Si₆₁Al₃₃B₆ oxide", "family": "silicate glasses and oxynitrides", "design": {"base": "Si", "second": "B", "second_percent": 6, "third": "Al", "third_percent": 33, "fourth": null, "fourth_percent": 0, "nitrogen": 0}, "nominal_atomic_percent": {"Al": 11.76, "B": 2.14, "O": 64.35, "Si": 21.75}, "method": "One cell of this glass, which learned potentials quenched from the melt and DFT then relaxed. One cell's values scatter about the glass's. Springs kept the hot anions from pairing. So fast a quench leaves more disorder than a real glass has, and the composition may really crystallise or unmix. VASP then calculated the cells in r²SCAN+rVV10 at one k-point, without spin. A cell counts as relaxed if no force is over 0.15 eV/Å. A learned potential proposes how the ions follow a strain or a field, and directions in which it slides are pinned. That can leave one cell's modulus a fifth too high. The moduli are Voigt's averages, an upper bound. Neighbours are counted within 1.32 times the cation's usual distance to its three nearest anions, and their means are over the cations. The mean bond length averages each kind of bond's median. The formation energy is from the elements' crystals and molecules, whose runs had their own cutoff and k-meshes, with no correction. The electrons' responses are plain r²SCAN's. The spectrum is of independent electrons on a finer mesh, with the empty bands raised by HSE06's shift. Tauc's line is fitted where α is 30,000 to 200,000 per cm, and no gap is given where it ends well below the cells' lowest transitions. The index is at 633 nm, from ε∞ in a finite field, with that spectrum's dispersion.", "check_against_measurements": {"summary": "Against measurements on dense films and bulk glasses of oxides and oxynitrides, this method's mean error, and its root-mean-square error in a change, were: density 1% low and 5% (45 cases); Young's modulus 18% low and 21% (29 cases); index 1% high and 3% (34 cases); dielectric constant κ 3% low and 37% (76 cases); Tauc gap 13% low and 23% (31 cases, and 1 with no value). Over amorphous materials of all sorts, they were 1% high and 2% for 50 bond lengths, and 1% high and 13% for 53 coordination numbers. No formation energy or thermal conductivity was compared.", "properties": {"density": {"bar": "met", "least_change_taken_as_resolved": "12%"}, "Young's modulus": {"bar": "missed, with an error in a change of 21% (23% among films), against a bar of 11% and 64% for predicting no change", "least_change_taken_as_resolved": "26%"}, "refractive index": {"bar": "missed, with an error in a change of 4.1% among films, against a bar of 3.5% and 19% for predicting no change", "least_change_taken_as_resolved": "7%"}, "dielectric constant κ": {"bar": "missed, with an error in a change of 37% (45% among films), against a bar of 15% and 90% for predicting no change", "least_change_taken_as_resolved": "57%"}, "Tauc gap": {"bar": "missed, with an error in a change of 23%, against a bar of 9% and 39% for predicting no change", "least_change_taken_as_resolved": "26%"}, "mean bond length": {"bar": "missed, with an error in a change of 2.7% among films, against a bar of 2% and 22% for predicting no change", "least_change_taken_as_resolved": "4%"}, "mean coordination number": {"bar": "missed, with an error in a change of 13% (15% among films), against a bar of 10% and 69% for predicting no change", "least_change_taken_as_resolved": "17%"}}}, "atoms_in_the_cell": {"Al": 12, "B": 2, "O": 65, "Si": 22}, "density_g_per_cm3": 2.422, "youngs_modulus_gpa": 74.409, "mean_coordination": 4.083, "mean_bond_length_angstrom": 1.668, "formation_energy_ev_per_atom": -2.982, "static_dielectric_constant": 4.98, "refractive_index": 1.519, "tauc_gap_ev": 6.305, "bulk_modulus_gpa": 47.868, "shear_modulus_gpa": 29.982, "electronic_dielectric_constant": 2.28, "hse06_gap_between_levels_at_gamma_ev": 6.16, "failures": [], "structure_from_the_learned_potential": {"cubic_cell_side_angstrom": 11.126, "positions_angstrom": {"Al": [[10.796, 7.794, 2.034], [0.174, 11.118, 2.21], [7.115, 2.774, 8.321], [4.055, 9.839, 10.139], [8.129, 6.738, 2.0], [3.859, 1.084, 8.615], [5.996, 6.187, 4.016], [1.644, 3.917, 0.093], [1.272, 3.293, 7.63], [1.753, 9.272, 1.091], [4.337, 7.626, 6.535], [7.195, 2.879, 4.981]], "B": [[1.969, 3.289, 4.769], [1.731, 11.071, 6.819]], "O": [[5.876, 8.097, 7.673], [10.87, 4.398, 10.558], [5.171, 6.206, 0.267], [9.678, 10.959, 8.925], [7.038, 6.936, 9.709], [7.351, 9.729, 8.991], [1.538, 2.237, 11.092], [8.441, 3.664, 9.117], [2.689, 6.421, 10.512], [0.878, 7.34, 8.945], [2.852, 0.431, 7.376], [9.765, 6.387, 1.093], [10.936, 2.874, 8.454], [3.277, 8.717, 1.659], [2.804, 7.132, 7.153], [1.471, 2.969, 5.961], [7.13, 1.169, 4.914], [2.853, 8.366, 4.163], [6.582, 10.418, 6.578], [1.606, 4.96, 8.0], [0.277, 6.627, 3.184], [1.502, 4.412, 4.091], [2.818, 6.227, 2.625], [3.522, 11.002, 4.043], [5.218, 6.374, 5.652], [4.399, 4.184, 6.783], [6.64, 5.59, 7.501], [5.226, 2.469, 8.65], [2.954, 2.529, 4.153], [9.564, 7.998, 5.214], [2.461, 9.088, 10.293], [4.445, 4.978, 9.213], [7.999, 0.206, 11.007], [7.542, 7.023, 3.869], [8.584, 7.318, 7.532], [7.473, 1.133, 8.553], [9.802, 3.844, 1.818], [0.765, 7.86, 0.464], [5.064, 7.243, 3.054], [9.764, 0.589, 1.811], [1.764, 10.162, 5.789], [1.402, 10.978, 0.771], [4.839, 10.519, 8.645], [6.861, 3.362, 6.658], [9.734, 2.081, 10.753], [9.175, 8.218, 2.619], [8.43, 3.311, 3.903], [9.13, 11.09, 6.278], [0.499, 0.34, 7.291], [7.15, 7.729, 1.031], [3.496, 0.485, 10.38], [6.169, 4.471, 4.679], [3.335, 4.162, 0.264], [0.952, 4.877, 1.462], [2.835, 2.752, 8.51], [7.805, 9.762, 4.382], [5.237, 8.718, 10.583], [10.511, 9.101, 7.361], [7.504, 5.068, 2.13], [1.142, 0.885, 3.301], [4.285, 9.264, 6.009], [0.441, 9.377, 2.351], [7.785, 2.376, 1.455], [3.308, 1.283, 1.82], [0.051, 6.659, 6.701]], "Si": [[7.128, 6.977, 8.129], [6.146, 7.462, 10.983], [4.153, 3.699, 8.297], [6.122, 9.765, 7.937], [8.145, 11.1, 9.414], [2.472, 1.051, 0.454], [10.479, 4.96, 0.948], [1.697, 7.64, 10.258], [10.222, 10.683, 7.421], [3.549, 7.674, 2.857], [1.397, 6.497, 7.624], [2.728, 1.132, 3.368], [8.273, 3.655, 2.365], [7.686, 10.941, 5.518], [1.422, 5.556, 2.996], [8.824, 1.316, 0.748], [9.908, 3.202, 9.612], [5.824, 4.825, 6.296], [9.967, 7.732, 6.74], [8.494, 8.346, 4.093], [3.126, 9.742, 5.003], [3.97, 5.448, 10.694]]}}, "structure_relaxed_by_dft": {"cubic_cell_side_angstrom": 11.116, "positions_angstrom": {"Al": [[10.782, 7.789, 2.026], [0.175, 11.11, 2.227], [7.098, 2.77, 8.322], [4.046, 9.831, 10.125], [8.118, 6.744, 1.996], [3.86, 1.084, 8.611], [5.993, 6.172, 4.009], [1.622, 3.917, 0.066], [1.268, 3.28, 7.632], [1.746, 9.27, 1.088], [4.344, 7.612, 6.543], [7.199, 2.893, 4.981]], "B": [[1.981, 3.288, 4.764], [1.738, 11.062, 6.816]], "O": [[5.872, 8.08, 7.67], [10.854, 4.389, 10.537], [5.181, 6.178, 0.276], [9.673, 10.948, 8.925], [7.043, 6.92, 9.706], [7.348, 9.712, 8.988], [1.523, 2.236, 11.072], [8.416, 3.665, 9.117], [2.704, 6.433, 10.495], [0.866, 7.33, 8.94], [2.864, 0.428, 7.371], [9.744, 6.397, 1.075], [10.916, 2.86, 8.444], [3.276, 8.726, 1.654], [2.811, 7.11, 7.158], [1.478, 2.99, 5.96], [7.121, 1.183, 4.919], [2.854, 8.355, 4.155], [6.595, 10.389, 6.57], [1.6, 4.945, 8.029], [0.262, 6.611, 3.171], [1.521, 4.398, 4.056], [2.805, 6.237, 2.593], [3.535, 10.987, 4.041], [5.211, 6.363, 5.644], [4.382, 4.173, 6.769], [6.623, 5.578, 7.499], [5.221, 2.465, 8.64], [2.976, 2.522, 4.161], [9.556, 8.002, 5.209], [2.445, 9.093, 10.28], [4.442, 4.975, 9.2], [7.988, 0.196, 11.008], [7.53, 7.027, 3.873], [8.582, 7.296, 7.521], [7.459, 1.129, 8.554], [9.792, 3.856, 1.815], [0.77, 7.845, 0.473], [5.06, 7.224, 3.044], [9.759, 0.599, 1.823], [1.768, 10.15, 5.783], [1.397, 10.976, 0.783], [4.839, 10.51, 8.64], [6.853, 3.356, 6.656], [9.712, 2.083, 10.751], [9.165, 8.212, 2.615], [8.442, 3.317, 3.908], [9.13, 11.089, 6.273], [0.502, 0.345, 7.28], [7.137, 7.743, 1.033], [3.492, 0.482, 10.37], [6.166, 4.459, 4.669], [3.313, 4.158, 0.255], [0.946, 4.885, 1.438], [2.829, 2.743, 8.508], [7.808, 9.773, 4.365], [5.209, 8.68, 10.544], [10.502, 9.09, 7.36], [7.494, 5.075, 2.138], [1.153, 0.887, 3.309], [4.285, 9.248, 6.014], [0.435, 9.369, 2.35], [7.773, 2.38, 1.463], [3.305, 1.29, 1.814], [0.059, 6.644, 6.69]], "Si": [[7.126, 6.961, 8.124], [6.138, 7.446, 10.974], [4.143, 3.696, 8.287], [6.119, 9.749, 7.931], [8.137, 11.085, 9.412], [2.466, 1.059, 0.449], [10.462, 4.969, 0.934], [1.692, 7.636, 10.248], [10.216, 10.674, 7.419], [3.551, 7.672, 2.844], [1.397, 6.479, 7.626], [2.743, 1.131, 3.368], [8.267, 3.66, 2.369], [7.685, 10.941, 5.512], [1.417, 5.549, 2.973], [8.809, 1.313, 0.759], [9.888, 3.196, 9.601], [5.812, 4.814, 6.289], [9.965, 7.721, 6.733], [8.486, 8.348, 4.088], [3.131, 9.728, 4.999], [3.969, 5.439, 10.685]]}}, "run_times": ["melt and quench on the learned potential PET-MAD-S 1.6 (with VASP's single points, to correct its pressure), 6 runs (98 to 101 atoms): 3,897 to 7,786 s each on 4 vCPUs (AMD EPYC, Intel Xeon).", "r²SCAN+rVV10 relaxation in VASP, 6 runs (98 to 101 atoms): 296 to 441 s each on 16 vCPUs (AMD EPYC, Intel Xeon).", "r²SCAN response to a field in VASP, 4 runs (101 atoms): 917 to 1,283 s each on 16 vCPUs (AMD EPYC, Intel Xeon).", "r²SCAN+rVV10 force constants in VASP, 4 runs (101 atoms): 454 to 623 s each on 16 vCPUs (AMD EPYC).", "r²SCAN+rVV10 elastic constants in VASP, 6 runs (98 to 101 atoms): 842 to 1,366 s each on 16 vCPUs (AMD EPYC).", "HSE06 levels in VASP, 4 runs (101 atoms): 135 to 182 s each on 16 vCPUs (AMD EPYC).", "r²SCAN optical spectrum in VASP, 4 runs (101 atoms): 493 to 1,253 s each on 16 vCPUs (AMD EPYC, Intel Xeon).", "r²SCAN response to a field in VASP (again, by damped steps, as the Born charges had missed their sum rule), 2 runs (101 atoms): 2,140 to 3,273 s each on 16 vCPUs (AMD EPYC)."]}